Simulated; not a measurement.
{"what": "Modifying a surface, as before an etch: added HCl, on a rearranged form of bare β-Ga₂O₃(010)", "coverage": "1 HCl molecule in the cell, which is 0.7 per nm², or 1/2 for each (1×1) cell of the unreconstructed face", "series": "The coverage changes, through 1, 4, 7, 10, 14 and 21 in the cell.", "method": "Plane-wave PAW DFT in our DFT code, with a smooth cutoff centred on 570 eV, a Γ-centred 2×2 mesh, a dipole correction, and Gaussian smearing of 0.02 eV, extrapolated to zero. Slabs and gases were relaxed in r²SCAN+rVV10. RPBE, rev-vdW-DF2 and HSE06 are single points on the r²SCAN+rVV10 structures and lattice, and of those only rev-vdW-DF2 has dispersion. The cell keeps the untreated lattice, so a modified layer can be strained. Energies have no zero-point, thermal or spin–orbit terms, and none is a barrier. Each slab's energy had a search for lower electronic states, spin-polarised ones included (a lighter one in HSE06). Each gas is the lowest of a few shapes, in each functional's own lowest spin, which needn't be the measured ground state.", "starting_surface": "Ga₄₈O₇₂, over 137.4 Å². The slab was cut from the bulk crystal, with 6 planes, of which the lowest 2 are held. Its back is bare and relaxed. All that, and any count in its name, describes the surface as it was first made. A further search with nothing added, on learned potentials and then in DFT, found a rearranged form, which is the start here. Its energy against the first, in eV a cell, is -1.19 in r²SCAN+rVV10, -2.11 in RPBE and -1.30 in rev-vdW-DF2. Back bonds broken: 10 Ga–O. New ones: 14 Ga–O. Atoms other than H, N, O, S and halogens that lie over 1.2 Å from the first places that they best match: 4 Ga (up to 4.7 Å). Its top, from which heights count, lies 1.4 Å above the first form's. A real surface needn't have this form.", "search": "Basin hopping with short anneals, on the learned potentials PET-MAD-XS and PET-MAD-S (1.6), which have no spin, tried 4,600 structures, with the added atoms on the surface, in its bonds and beneath it. The lowest from a search that began on the surface as it was first made was a start and a candidate too. The lowest structures with other added elements were also tried here, first on a learned potential. The surface's own atoms could move, but none was added or lost. A structure didn't count if a molecule had come off (but for a hydride that hydrogen bonds hold), if two like added atoms had bonded, if one lay among the held atoms, or if it stood over 6 Å above the starting top. DFT calculated 17 of them and relaxed 12, with PET-MAD-S choosing the optimiser's steps. The lowest in this cell needn't be the real surface's form, nor one that it can reach.", "known_errors": "This surface's values haven't been checked against measurements. On elemental metals, r²SCAN+rVV10 overbound 14 measured adatoms by a mean 12% of their bonds (0.41 eV), and RPBE erred by 5%. Against nine measured enthalpies of reactions among main-group gases, the bare electronic energies were off by a mean 2% (0.16 eV) in r²SCAN+rVV10, 8% in RPBE, 5% in rev-vdW-DF2 and 2% in HSE06. Against four of tungsten's fluorides, which also lack spin–orbit coupling, r²SCAN+rVV10 overbound by a mean 7% (0.9 eV). Removal energies haven't been checked against measurements, and aren't etch rates. They can jump by several eV between coverages, with how well the hole heals. Of about 1,600 whose remaining atoms another calculation also reached, a fifth were over 10% lower with the rest in its lowest known form. RPBE's removal energies can be far below the others'. In one test each on Si, TiN and HfO₂, relaxing the slabs in RPBE at its own volume raised them by 1, 5 and 19% (up to 0.65 eV), which closed under a fifth of that difference. A second search, twice as hard and from another seed, ended over 0.05 eV a cell above or below the first in 3 of 78 plain overlayers, and in 33 of 76 rebuilt layers. Those 33 differed by a median 3% of the mean reaction energy (0.04 eV), and four by over 10%. On the same structures and one k-point, VASP differed from our DFT code by a mean 0.7% in both 173 reaction energies (0.01 eV) and 100 removal energies (0.03 eV). Lower structures can still have been missed. A rebuilt layer's shift of levels depends on the structure that its search ended in, which all the methods share. In 76 such layers a second search moved it by a mean 22% (0.24 eV) in r²SCAN+rVV10, and by up to 2 eV, with a change of sign. It moved 78 plain overlayers' shifts by a mean 4%, and seven of those by 0.05 to 0.5 eV.", "lowest_structure_in_r²SCAN+rVV10": "Back bonds broken in the cell: 2. Added atoms that lie beneath a neighbour, other than H on N, O or a halogen: 0. Still whole: 0 of the 1 HCl. A structure with no broken back bond, and no added atom beneath a neighbour, is within 0.01 eV for each added atom, which is too near to rank.", "reaction_energies_eV (negative is downhill)": [{"reaction": "HCl(g) → HCl(surface, split or whole)", "mean_from_the_starting_surface": {"r²SCAN+rVV10": -2.42, "RPBE": -1.32, "rev-vdW-DF2": -2.06, "HSE06": -2.07}, "methods_on_its_sign": "they agree"}], "the_modified_layer": {"about": "All in r²SCAN+rVV10, as means over each group. For the surface's own atoms, two numbers are the values before and after the modification. Bonds are judged by distance. A back bond joins two of the starting surface's atoms, other than H and terminal groups, and counts as broken once it's 25% longer or another atom has gone into it. ICOHP (more negative for a stronger covalent bond, and not a bond energy) and the bond order ICOBI come from our DFT code's own, still provisional projection, and compare only between bonds of the same elements. Bader's charges are left out where their basins are in doubt. Löwdin's depend on the projection, and show only trends.", "added_atoms": [{"atoms": "1 Cl, bonded to 2 Ga", "height_over_those_Å": 1.14, "Bader_charge_e": -0.63, "Löwdin_charge_e": -0.16, "Cl–Ga": {"length_Å": 2.386, "range_Å": [2.3, 2.47], "ICOHP_eV": -4.2, "ICOBI": 0.5}}, {"atoms": "1 H, bonded to 1 O", "height_over_those_Å": 0.17, "Bader_charge_e": 0.65, "Löwdin_charge_e": 0.4, "H–O": {"length_Å": 0.995, "ICOHP_eV": -8.96, "ICOBI": 0.69}}], "lowest_and_highest_added_atom_over_the_starting_top_Å": [-1.16, -0.97], "mean_distance_to_the_nearest_like_added_atom_Å": {"Cl": 11.59, "H": 11.59}, "the_surface's_atoms": [{"atoms": "2 Ga, bonded to 1 Cl of the added atoms", "rise_Å": 0.2, "Bader_charge_e": [1.96, 1.93], "change_of_Löwdin_charge_e": -0.09, "back_bonds_an_atom": {"before": 5.0, "kept": 4.0, "broken": 1.0}, "kept_back_bonds": {"to": "O", "length_Å": [1.934, 1.934], "ICOHP_eV": [-5.03, -5.05], "ICOBI": [0.531, 0.53]}}, {"atoms": "1 O, bonded to 1 H of the added atoms", "rise_Å": 0.19, "Bader_charge_e": [-1.32, -1.32], "change_of_Löwdin_charge_e": 0.06, "back_bonds_an_atom": {"before": 3.0, "kept": 2.0, "broken": 1.0}, "kept_back_bonds": {"to": "Ga", "length_Å": [1.848, 1.874], "ICOHP_eV": [-5.86, -5.38], "ICOBI": [0.615, 0.535]}}], "broken_back_bonds_in_the_cell": 2}, "levels_eV": {"about": "The edges are the highest filled and lowest empty levels on the mesh, from the vacuum over the top face. The whole slab's are often states of its untreated back, so the upper half's take only levels with a third or more of their weight above about the starting slab's middle, and can jump by 1 eV or more as a level crosses that share. They are a thin slab's, which may be surface states, and aren't the bulk's ionisation energy or electron affinity.", "edges": {"r²SCAN+rVV10": {"before": {"whole_slab": [-7.34, -5.38], "upper_half": [-7.34, -4.66]}, "after": {"whole_slab": [-7.28, -5.18], "upper_half": [-7.37, -4.45]}}, "HSE06": {"before": {"whole_slab": [-8.12, -5.04], "upper_half": [-8.12, -4.31]}, "after": {"whole_slab": [-8.11, -4.83], "upper_half": [-8.15, -4.09]}}}, "rise_of_the_vacuum_level_over_the_held_atoms'_potential": {"r²SCAN+rVV10": -0.21, "RPBE": -0.2, "rev-vdW-DF2": -0.2, "HSE06": -0.22}}, "other_structures": {"others_that_r²SCAN+rVV10_relaxed_to_within_0.01_to_0.2_eV_a_cell": 2, "some_with_other_sites_or_bonds (which needn't be the next lowest)": [{"r²SCAN+rVV10_energy_above_this_one_eV_a_cell": 0.0, "added_atoms": "1 Cl bonded to 1 Ga; 1 H bonded to 1 O. Broken bonds of the surface's own: 0."}]}, "structure": {"about": "Relaxed in r²SCAN+rVV10, in Cartesian Å, and without its 80 deepest atoms.", "cell": [[11.595, 0.0, 0.0], [-2.913, 11.854, 0.0], [0.0, 0.0, 27.0]], "added": ["Cl -0.15 1.86 10.19", "H 7.62 6.01 9.99"], "others": ["O 9.69 4.31 11.27", "O -1.01 7.75 11.23", "O 4.74 7.66 11.16", "O 4.22 4.11 11.12", "Ga -1.45 6.01 10.89", "Ga 4.46 5.89 10.84", "Ga 9.59 3.19 9.88", "O 8.55 6.32 9.83", "O 8.35 1.77 9.68", "Ga -0.14 8.09 9.67", "O 2.95 5.78 9.66", "O 0.43 10.05 9.65", "Ga 3.22 3.75 9.64", "O 6.17 10.02 9.63", "O 5.98 6.00 9.63", "Ga 5.61 8.08 9.63", "O -0.05 6.04 9.62", "O 2.72 1.83 9.59", "Ga 5.79 11.82 9.36", "Ga 2.98 0.02 9.35", "Ga 2.88 6.95 8.31", "O 1.36 8.05 8.31", "Ga 0.08 4.88 8.27", "O 1.62 3.81 8.25", "Ga 8.69 7.14 8.23", "Ga 5.85 4.86 8.23", "Ga 1.33 1.90 8.21", "O 7.09 8.09 8.20", "O -1.42 11.83 8.20", "O 10.09 3.89 8.20", "O 7.25 0.02 8.18", "O 1.48 11.85 8.13", "O 4.43 7.98 8.12", "O -1.33 8.07 8.12", "O 7.19 11.85 8.11", "O 7.37 3.82 8.11", "O 4.31 3.85 8.07", "Ga 7.26 1.95 8.05", "Ga 1.47 9.95 8.04", "Ga 7.22 9.97 8.01"]}, "run_times": ["r²SCAN+rVV10 relaxation of the starting surface in our DFT code, with other functionals' single points, 2 runs (120 atoms): 892 to 924 s each on 16 vCPUs (AMD EPYC, Intel Xeon 6975P-C).", "r²SCAN+rVV10 relaxations of a gas in our DFT code, with other functionals' single points (2 atoms): 291 s on 8 vCPUs (AMD EPYC).", "relaxations with the treatment undone, on the learned potential PET-MAD-S (1.6): 28 s on 16 vCPUs (AMD EPYC 9755).", "HSE06 single points in our DFT code, from r²SCAN+rVV10's states, 2 runs (120 to 122 atoms): 1,944 to 2,570 s each on 32 vCPUs (AMD EPYC 9755, Intel Xeon).", "basin hopping on the learned potentials PET-MAD-XS and PET-MAD-S (1.6), 2 runs (122 atoms): 1,476 to 1,960 s each on 16 vCPUs (AMD EPYC).", "r²SCAN+rVV10 relaxations of a coverage's candidates in our DFT code, with other functionals' single points (122 atoms): 12,793 s on 16 vCPUs (Intel Xeon).", "relaxations with a learned potential, and not DFT (122 atoms): 2 s on one shared H100.", "a look for atoms to remove, on the learned potential PET-MAD-S (1.6): 3 s on 16 vCPUs (Intel Xeon)."]}